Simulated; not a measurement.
{"material": "amorphous SiO₂/largely crystalline HfO₂ with an oxide layer of 75% Tc and 25% B", "family": "dipole layers between amorphous silica and largely crystalline hafnia", "design": {"dopant": "B", "codopant": "Tc", "share": 75}, "added_cations_1e14_per_cm2": {"B": 1.81, "Tc": 5.44}, "method": "Learned potentials made this structure. NEP89 quenched the two films, and PET-MAD relaxed them, and then, with every mass set to 25 u, melted the middle of the stack at 5000 K, held it at 3200 K for 4.5 ps, cooled it to 1400 K in 9 ps and then to 100 K, and relaxed it. r²SCAN at 500 eV (PAW, Γ point, dipole correction) then relaxed it for up to 12 steps, towards 0.12 eV/Å. Atoms tagged 0 stayed where the potentials put them, and those tagged 2 moved as one body. The undoped stacks' and crystalline oxides' values were calculated beforehand in the DFT code, with the same PAW files. A threshold shift is the vacuum step of a blank, which is the same stack with a layer of HfO₂, less this stack's. In trials with Tc alone, no chain of bonds joined the silica to the hafnia in 8 of 11 cells. The shift of such a cell is that of two separate faces with the oxide between them, and not of a bonded gate stack.", "check_against_measurements": "This method missed its check: for six elements, differences between mean shifts were 0.32 V off, where 0.25 was allowed and predicting no change gives 0.44. That supports a large change's direction, and not its size. The other quantities are unchecked. No measured shift was compared for B. No measured shift was compared for Tc.", "limits": "There is no silicon channel, gate metal or fixed charge, and the layer was put at the interface by hand. The potentials have no explicit long-range electrostatics. PET-MAD's energies favour large dipoles more than r²SCAN's do, so it probably exaggerates differences between layers. The slab's free faces can set its gap. The melt's height is fixed by an assumed volume for each oxide, which the added thickness mostly repeats.", "note": "This is one small glass. Its step scatters from glass to glass by 0.6 to 1.2 V, depending on the layer, so only the mean of many is a prediction. A state's shares are as the DFT code divides it among the atoms, and another division would give other shares.", "zero_of_the_shifts": "The blank only adds HfO₂ to HfO₂, which should shift nothing, yet its vacuum step lies 0.26 ± 0.05 V from that of the stack with no layer, for an unknown cause. So the zero of these shifts is unsure by about that much, and those from the blank were mostly more negative than the measured ones.", "left_out_of_the_mean_because": "the gap was under 0.2 eV", "r2SCAN": {"vacuum_step_hafnia_less_silica_eV": 0.329, "slab_gap_eV": 0.035, "highest_filled_state_shares": {"O": 0.95, "Si": 0.0, "Hf": 0.04, "Tc": 0.01, "B": 0.0}, "lowest_empty_state_shares": {"O": 0.48, "Si": 0.01, "Hf": 0.0, "Tc": 0.5, "B": 0.01}, "threshold_shift_V": -2.025, "largest_force_left_eV_per_angstrom": 1.774, "dopants": {"B": {"effective_coordination_number": 2.64, "oxygen_bond_angstrom": 1.347, "share_of_its_oxygens_on_Si": 0.4, "share_of_its_oxygens_on_Hf": 0.4}, "Tc": {"effective_coordination_number": 4.0, "oxygen_bond_angstrom": 1.733, "share_of_its_oxygens_on_Si": 0.15, "share_of_its_oxygens_on_Hf": 0.35}}, "Si_O_Si_bridges": 45, "oxygens_on_one_Si": 6, "O_O_bonds": 0}, "structure_from_the_learned_potentials": {"cell_angstrom": [10.5, 10.5, 32.0], "elements": "O O O O O Si Si O O O O O O O Si O O Si O O O Si Si Si Si O O Si O O O Si O Si O O O O O O O Si O O O Si O Si O O Si Si O O Si O Si O O Si Si O O O Si O Si O O Si O Si O O O O Hf Hf O Hf Hf O O O O O O O O Hf O O Hf Hf O Hf O Hf Hf O O O Hf O Hf Hf O Hf O Hf O O O O Hf O Hf Hf O Hf O Hf O Hf O O O O O O O O O O O O O O O Hf Hf Hf O O O O O Tc O O O O O O O O B O O O B O O Tc Tc O O O Tc O Tc O O O O Tc", "tags": "00010000110000011110000101110100111110010010011010111110110100111001111021121221221111122221212221111121122211212212122211121112221211222121211211111111111111111111111111111111", "positions_angstrom": [[8.595, 2.858, 5.489], [7.49, 2.323, 7.799], [4.572, 2.184, 8.084], [4.115, 6.397, 12.483], [8.938, 7.068, 8.74], [7.246, 3.088, 6.39], [4.482, 1.883, 6.494], [7.182, 4.684, 6.673], [4.23, 0.245, 13.421], [5.914, 0.134, 9.275], [0.291, 10.341, 8.153], [3.583, 8.041, 6.037], [9.866, 8.601, 6.447], [5.073, 6.066, 6.601], [10.054, 2.414, 6.091], [9.905, 4.645, 11.86], [1.95, 5.005, 12.289], [4.881, 1.396, 9.465], [3.49, 0.69, 10.016], [5.875, 2.416, 5.81], [7.478, 7.368, 6.639], [3.532, 6.531, 6.641], [8.811, 2.454, 8.721], [4.22, 7.509, 13.622], [6.568, 6.095, 7.176], [8.68, 3.727, 9.711], [1.966, 8.914, 10.488], [5.846, 3.026, 12.007], [2.935, 6.519, 8.162], [3.483, 4.994, 10.203], [10.207, 0.818, 5.753], [3.209, 9.513, 6.625], [4.517, 3.895, 12.383], [0.618, 8.728, 11.34], [0.785, 9.629, 12.679], [6.105, 1.96, 13.183], [9.012, 1.146, 9.65], [2.65, 5.409, 5.827], [6.499, 6.269, 8.797], [5.514, 2.408, 10.543], [4.184, 0.282, 6.249], [2.167, 3.931, 6.368], [0.973, 5.585, 9.888], [8.343, 9.506, 8.266], [10.048, 2.59, 7.701], [7.63, 6.952, 9.729], [7.256, 3.821, 11.949], [9.527, 10.202, 9.163], [8.0, 6.028, 10.958], [0.786, 3.398, 5.665], [3.522, 5.044, 11.833], [1.637, 9.344, 14.007], [9.9, 9.318, 10.463], [4.528, 8.824, 10.485], [0.657, 5.607, 11.492], [2.064, 4.099, 8.003], [3.255, 9.576, 9.805], [2.771, 8.223, 13.762], [1.741, 9.798, 6.029], [8.459, 4.49, 11.123], [8.673, 8.107, 7.471], [3.147, 9.31, 8.227], [0.384, 7.187, 11.808], [4.821, 7.178, 15.129], [6.006, 9.509, 10.469], [3.262, 2.797, 5.964], [2.335, 5.307, 9.074], [7.095, 8.354, 10.292], [6.364, 10.352, 11.789], [5.863, 0.364, 13.229], [5.495, 8.466, 13.272], [0.245, 10.005, 6.563], [3.849, 2.74, 26.444], [4.983, 2.698, 22.8], [7.378, 0.925, 20.841], [1.407, 2.739, 26.505], [8.733, 1.039, 22.37], [2.556, 4.489, 26.079], [9.057, 7.988, 24.49], [0.895, 9.763, 21.102], [10.468, 6.238, 24.98], [9.097, 9.744, 26.441], [10.134, 6.309, 22.857], [0.338, 0.959, 16.596], [2.58, 6.166, 22.091], [4.926, 9.751, 22.796], [2.122, 7.979, 20.705], [9.097, 2.743, 26.443], [6.655, 2.741, 26.498], [2.555, 0.989, 26.078], [6.336, 0.991, 24.68], [4.88, 0.995, 20.85], [7.802, 4.49, 26.072], [3.717, 4.397, 22.347], [1.407, 9.737, 26.503], [10.47, 2.74, 24.974], [9.059, 0.997, 24.487], [0.88, 2.682, 21.134], [3.513, 0.962, 22.335], [7.694, 2.962, 22.292], [6.103, 5.216, 17.814], [2.111, 0.934, 20.848], [2.556, 7.988, 26.08], [0.21, 5.947, 15.608], [8.825, 7.07, 19.343], [5.218, 6.241, 24.97], [6.332, 4.491, 24.681], [7.803, 7.99, 26.072], [4.897, 6.208, 22.902], [6.195, 2.58, 21.004], [3.809, 0.991, 24.493], [9.925, 8.227, 20.647], [6.656, 6.241, 26.496], [3.849, 9.743, 26.45], [8.845, 8.009, 22.418], [3.807, 7.995, 24.494], [3.564, 8.022, 22.39], [7.806, 0.991, 26.07], [1.084, 0.99, 24.689], [10.471, 9.738, 24.974], [0.586, 2.414, 18.941], [8.99, 4.669, 22.299], [2.451, 2.795, 22.523], [5.218, 2.74, 24.972], [10.203, 2.702, 22.875], [5.083, 2.431, 18.003], [10.116, 0.966, 20.947], [1.082, 4.491, 24.693], [1.409, 6.238, 26.511], [3.852, 6.241, 26.447], [10.221, 9.686, 22.825], [6.657, 9.742, 26.498], [2.398, 9.676, 22.561], [10.181, 4.216, 20.838], [9.054, 4.497, 24.488], [3.805, 4.495, 24.49], [9.097, 6.24, 26.452], [7.671, 9.722, 22.599], [1.084, 7.985, 24.692], [6.2, 9.752, 21.052], [5.218, 9.742, 24.975], [6.237, 6.332, 21.3], [6.064, 9.615, 19.011], [6.334, 7.992, 24.682], [2.191, 7.304, 16.868], [7.629, 3.338, 16.538], [5.242, 4.505, 20.925], [6.33, 8.412, 15.041], [2.692, 3.391, 17.116], [7.965, 5.559, 20.408], [0.544, 8.75, 15.074], [7.57, 6.293, 22.77], [6.643, 10.224, 14.516], [8.869, 5.336, 17.964], [2.248, 0.187, 14.664], [7.49, 7.886, 18.133], [3.518, 0.656, 14.493], [4.947, 7.929, 20.963], [4.091, 1.493, 15.421], [3.313, 6.294, 19.03], [6.522, 8.836, 18.049], [10.06, 7.774, 17.593], [2.346, 4.393, 20.573], [2.097, 6.177, 20.16], [3.682, 2.04, 17.154], [0.671, 9.976, 18.94], [7.736, 7.557, 15.013], [7.455, 7.99, 20.762], [10.47, 0.932, 18.238], [7.308, 3.172, 19.303], [7.484, 4.26, 17.931], [8.794, 0.845, 18.323], [0.586, 6.2, 19.373], [2.9, 0.815, 17.987], [5.941, 8.997, 16.732], [0.625, 7.408, 16.304]]}, "structure_after_r2SCAN": {"cell_angstrom": [10.5, 10.5, 32.0], "elements": "O O O O O Si Si O O O O O O O Si O O Si O O O Si Si Si Si O O Si O O O Si O Si O O O O O O O Si O O O Si O Si O O Si Si O O Si O Si O O Si Si O O O Si O Si O O Si O Si O O O O Hf Hf O Hf Hf O O O O O O O O Hf O O Hf Hf O Hf O Hf Hf O O O Hf O Hf Hf O Hf O Hf O O O O Hf O Hf Hf O Hf O Hf O Hf O O O O O O O O O O O O O O O Hf Hf Hf O O O O O Tc O O O O O O O O B O O O B O O Tc Tc O O O Tc O Tc O O O O Tc", "tags": "00010000110000011110000101110100111110010010011010111110110100111001111021121221221111122221212221111121122211212212122211121112221211222121211211111111111111111111111111111111", "positions_angstrom": [[8.595, 2.858, 5.489], [7.49, 2.323, 7.799], [4.572, 2.184, 8.084], [4.101, 6.429, 12.373], [8.938, 7.068, 8.74], [7.246, 3.088, 6.39], [4.482, 1.883, 6.494], [7.182, 4.684, 6.673], [4.019, 0.372, 13.561], [5.918, 0.131, 9.298], [0.291, 10.341, 8.153], [3.583, 8.041, 6.037], [9.866, 8.601, 6.447], [5.073, 6.066, 6.601], [10.054, 2.414, 6.091], [9.903, 4.629, 11.83], [1.956, 4.991, 12.26], [4.876, 1.39, 9.469], [3.493, 0.676, 10.025], [5.875, 2.416, 5.81], [7.478, 7.368, 6.639], [3.532, 6.531, 6.641], [8.811, 2.454, 8.721], [4.072, 7.437, 13.598], [6.568, 6.095, 7.176], [8.668, 3.738, 9.691], [1.946, 8.938, 10.526], [5.838, 3.012, 12.011], [2.935, 6.519, 8.162], [3.49, 4.96, 10.173], [10.207, 0.818, 5.753], [3.209, 9.513, 6.625], [4.54, 3.927, 12.373], [0.594, 8.722, 11.37], [0.732, 9.532, 12.762], [6.009, 1.922, 13.178], [9.013, 1.147, 9.648], [2.65, 5.409, 5.827], [6.499, 6.269, 8.797], [5.496, 2.415, 10.54], [4.184, 0.282, 6.249], [2.167, 3.931, 6.368], [0.974, 5.591, 9.877], [8.343, 9.506, 8.266], [10.048, 2.59, 7.701], [7.627, 6.952, 9.736], [7.28, 3.754, 11.957], [9.527, 10.202, 9.163], [7.964, 6.005, 10.962], [0.786, 3.398, 5.665], [3.523, 5.032, 11.795], [1.441, 9.091, 14.141], [9.894, 9.33, 10.475], [4.502, 8.776, 10.437], [0.654, 5.594, 11.481], [2.064, 4.099, 8.003], [3.23, 9.568, 9.806], [2.576, 7.949, 13.878], [1.741, 9.798, 6.029], [8.449, 4.471, 11.118], [8.673, 8.107, 7.471], [3.147, 9.31, 8.227], [0.36, 7.166, 11.787], [4.876, 6.999, 14.98], [5.962, 9.486, 10.476], [3.262, 2.797, 5.964], [2.335, 5.307, 9.074], [7.087, 8.353, 10.322], [6.176, 10.305, 11.842], [5.634, 0.354, 13.262], [5.172, 8.607, 13.377], [0.245, 10.005, 6.563], [2.963, 2.094, 26.524], [4.112, 2.034, 22.875], [6.527, 0.293, 20.911], [0.521, 2.093, 26.584], [7.88, 0.41, 22.442], [1.67, 3.842, 26.159], [8.171, 7.342, 24.57], [0.046, 9.129, 21.214], [9.582, 5.592, 25.06], [8.211, 9.097, 26.52], [9.26, 5.671, 22.93], [-0.401, 0.299, 16.644], [1.703, 5.513, 22.178], [4.061, 9.09, 22.883], [1.265, 7.337, 20.784], [8.211, 2.097, 26.523], [5.769, 2.094, 26.577], [1.67, 0.342, 26.158], [5.45, 0.345, 24.759], [4.025, 0.312, 20.947], [6.916, 3.844, 26.151], [2.86, 3.76, 22.44], [0.521, 9.091, 26.583], [9.584, 2.094, 25.054], [8.173, 0.35, 24.566], [0.036, 2.026, 21.228], [2.65, 0.313, 22.431], [6.832, 2.34, 22.327], [5.187, 5.247, 18.818], [1.269, 0.284, 20.93], [1.67, 7.341, 26.16], [-0.23, 5.597, 15.276], [8.099, 6.512, 19.431], [4.332, 5.595, 25.05], [5.446, 3.845, 24.76], [6.917, 7.343, 26.152], [4.049, 5.594, 22.937], [5.303, 1.928, 21.096], [2.923, 0.345, 24.572], [9.12, 7.59, 20.772], [5.77, 5.595, 26.576], [2.963, 9.097, 26.53], [7.967, 7.361, 22.508], [2.922, 7.348, 24.573], [2.719, 7.372, 22.463], [6.92, 0.345, 26.15], [0.198, 0.343, 24.768], [9.586, 9.092, 25.053], [-0.168, 1.742, 19.01], [8.142, 4.015, 22.375], [1.59, 2.154, 22.612], [4.332, 2.094, 25.051], [9.329, 2.049, 22.947], [3.953, 2.082, 18.595], [9.263, 0.323, 21.016], [0.196, 3.845, 24.773], [0.523, 5.592, 26.591], [2.966, 5.595, 26.527], [9.341, 9.058, 22.909], [5.771, 9.095, 26.578], [1.536, 9.026, 22.661], [9.366, 3.571, 20.924], [8.168, 3.85, 24.568], [2.919, 3.848, 24.57], [8.211, 5.594, 26.532], [6.792, 9.07, 22.669], [0.198, 7.338, 24.771], [5.352, 9.11, 21.167], [4.332, 9.095, 25.054], [5.356, 5.687, 21.245], [5.303, 9.109, 19.056], [5.448, 7.345, 24.761], [1.722, 6.695, 16.793], [5.848, 3.466, 16.781], [4.386, 3.838, 21.044], [6.11, 8.447, 15.104], [1.751, 2.615, 17.087], [7.23, 4.942, 20.424], [0.294, 8.422, 15.091], [6.699, 5.637, 22.739], [6.463, 10.192, 14.546], [7.861, 4.886, 17.953], [2.112, -0.134, 14.868], [7.071, 7.662, 18.149], [3.32, 0.494, 14.727], [4.102, 7.321, 21.006], [3.838, 1.199, 15.791], [2.436, 5.665, 19.131], [6.061, 8.511, 18.195], [9.572, 7.148, 17.442], [1.499, 3.745, 20.629], [1.22, 5.526, 20.256], [2.93, 1.489, 17.41], [-0.203, 9.344, 19.014], [7.579, 7.704, 15.12], [6.632, 7.36, 20.76], [9.656, 0.306, 18.271], [6.363, 2.685, 19.368], [6.362, 4.057, 18.302], [7.966, 0.315, 18.294], [-0.295, 5.577, 19.442], [2.242, 0.069, 17.953], [5.597, 8.882, 16.722], [0.189, 6.938, 16.188]]}, "run_times": ["melt and quench of 2 cells with the learned potential PET-MAD, 64 runs (176 atoms): 3,810 to 7,221 s each on 4 vCPUs (AMD EPYC).", "r²SCAN relaxation, 127 runs (176 atoms): 197 to 989 s each on 16 vCPUs (AMD EPYC, Intel Xeon).", "HSE06 single point, 3 runs (176 atoms): 1,290 to 1,454 s each on 16 vCPUs (AMD EPYC, Intel Xeon)."]}